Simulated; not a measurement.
{"formula": "GaN", "space_group": "P6_3mc", "property": "a dopant's or impurity's charge states, levels and formation energy", "of": {"defect": "H on N's site"}, "series": ["Guests on N's site in GaN (P6_3mc)", "H on N's site in different crystals"], "results": {"r²SCAN": {"method": {"name": "r²SCAN supercell at one k-point, searched from several starting structures in PBEsol, corrected for its size, and set against HSE06's band edges, with the energies of the states that are stable or nearly so from a larger supercell of 140 atoms", "program": "VASP 6.6.1 for the supercells and the alignment of the band edges, and our DFT code for the host's permittivities, gap in HSE06 and competing phases, with our own scripts for the search, the relaxations and the size correction", "known_error": "As it's run here, against 16 measured levels of s and p elements on a site (12 in Si or Ge), this method was 0.09 eV off on average, or 7% of the gap (34% at worst), where guessing mid-gap is 31% off. That passed our mark. It gave no value for 2 more. The tests of the method as it's run here weren't blind: the calculation, and our rules for which values count, were refined after results on those cases had been seen, though nothing was fitted to them. Formation energies were checked only for 8 interstitial 3d metals in Si, and were 0.43 eV (16%) from measured ones on average, and mostly too low.", "formation_energies": "They are VASP's, all lowered by 0.20 eV, which is our DFT code's difference from it on single points at a charge of +2, each with its own elements. That is because VASP's PAW files here are lighter. At a charge of 0 the shifted energy still lies about 0.11 eV below our DFT code's."}, "values": {"host_band_gap_in_HSE06_eV": 3.21, "stable_charges": [2, 0], "transition_levels": [{"charges": "+2/0", "above_valence_band_eV": 2.17}], "formation_energy_with_fermi_level_at_valence_band_top_eV": {"+2": -0.76, "+1": 1.59, "0": 3.59, "-1": 7.25}, "formation_energy_with_fermi_level_in_mid_gap_eV": 2.45, "growth_for_these_energies": {"favours_the_defect": "most", "chemical_potentials_from_elements_at_0_K_eV": {"H": -0.71, "N": -1.3}, "in_equilibrium_with": ["elemental Ga", "H₂ gas at 1000 K and 1 bar"]}, "capture_of_a_carrier": {"charge_before": 0, "captures": "hole", "zero_phonon_line_eV": 2.0, "relaxation_energy_eV": 0.92, "mean_phonon_energy_meV": null, "huang_rhys_factor": null, "classical_barrier_to_nonradiative_capture_eV": null, "emission_peak_if_radiative_eV": 1.08, "emission_width_at_300_K_eV": 0.63}}, "bader_charges": {"method": "Bader's partition of r²SCAN's density in our DFT code, on VASP's structures and spins, in units of e. They are usually much smaller than formal charges.", "by_the_cell's_charge": {"+2": {"guest": -0.55, "atom_that_it_replaces": -1.67, "nearest_neighbours": [{"element": "Ga", "count": 4, "mean_charge": 1.58, "in_the_perfect_crystal": 1.67}]}, "0": {"guest": -0.52, "atom_that_it_replaces": -1.67, "nearest_neighbours": [{"element": "Ga", "count": 2, "mean_charge": 1.56, "in_the_perfect_crystal": 1.67}]}}}, "second_code": {"method": "Our DFT code repeated the stable states in r²SCAN as single points on VASP's structures and spins, with its own PAW files and its own energies of the elements. It then searched each for a lower electronic state, with the spin free and the atoms held. The structures, the band edges, any change in a larger supercell and any hydrogen-like estimate are taken from the first calculation, so those aren't checked.", "levels_above_valence_band": {"(+2/0)": {"VASP_eV": 2.17, "dft_eV": 2.23, "difference_as_percent_of_the_gap": 1.7}}, "formation_energy_from_the_elements_in_mid_gap": {"VASP_eV": 3.24, "dft_eV": 3.04, "difference_as_percent": -6.1}, "search_by_charge": {"+2": "It found no state more than 0.05 eV lower.", "0": "It found no state more than 0.05 eV lower."}}, "g0w0": {"method": "Our DFT code ran G₀W₀ from r²SCAN, without spin–orbit coupling, on the host's own cell, with a k-mesh of 5×5×3, and on the defect's closed shells, with the supercell's 72 sites and one k-point. A closed shell's quasiparticle gives the level with the atoms held, and our own code corrects that for the cell's size, taking its charge as a point. VASP's energy of the relaxation that follows is added where an electron leaves, and subtracted where one arrives. A level that takes several electrons at once is the mean of its steps. These levels weren't converged in the cell's size or checked against measurements, and a d or f level can depend strongly on the functional from which G₀W₀ starts.", "host's_gap_eV": 3.54, "levels": {"(+2/0)": {"r²SCAN's_level_as_percent_of_HSE06's_gap": 68, "G₀W₀'s_level_above_its_valence_band_eV": 2.35, "as_percent_of_its_gap": 66, "steps": [{"from_charge": 2, "to_charge": 1, "G₀W₀'s_level_with_the_atoms_held_eV": 3.4, "r²SCAN's_relaxation_energy_eV": 0.81, "change_in_a_larger_supercell_eV": 0.04}, {"from_charge": 0, "to_charge": 1, "G₀W₀'s_level_with_the_atoms_held_eV": 1.14, "r²SCAN's_relaxation_energy_eV": 0.92, "change_in_a_larger_supercell_eV": 0.01}]}}}}, "HSE06": {"method": {"name": "HSE06 supercell at one k-point, with the atoms relaxed from where r²SCAN left them after a search in PBEsol, and corrected for its size, with r²SCAN's changes of energy in a larger supercell of 140 atoms", "program": "Our DFT code, after the semilocal runs in VASP 6.6.1, with our own scripts for the search, the relaxations and the size correction", "known_error": "As it's run here, against 18 measured levels of s and p elements on a site (13 in Si or Ge), this method was 0.08 eV off on average, or 9% of the gap (36% at worst), and mostly too high, where guessing mid-gap is 32% off. That passed our mark. The tests of the method as it's run here weren't blind: the calculation, and our rules for which values count, were refined after results on those cases had been seen, though nothing was fitted to them."}, "values": {"host_band_gap_eV": 3.21, "stable_charges": [2, 0], "transition_levels": [{"charges": "+2/0", "above_valence_band_eV": 2.29, "below_conduction_band_eV": 0.93}]}}, "DD-RSH-CAM": {"method": {"name": "DD-RSH-CAM supercell at one k-point, with the atoms relaxed from where r²SCAN left them after a search in PBEsol, and corrected for its size, with r²SCAN's changes of energy in a larger supercell of 140 atoms", "program": "Our DFT code, after the semilocal runs in VASP 6.6.1, with our own scripts for the search, the relaxations and the size correction", "known_error": "As it's run here, against 16 measured levels of s and p elements on a site (13 in Si or Ge), this method was 0.10 eV off on average, or 10% of the gap (42% at worst), and mostly too high, where guessing mid-gap is 31% off. That passed our mark. It gave no value for 2 more. The tests of the method as it's run here weren't blind: the calculation, and our rules for which values count, were refined after results on those cases had been seen, though nothing was fitted to them."}, "values": {"host_band_gap_eV": 3.63, "stable_charges": [2, 0], "transition_levels": [{"charges": "+2/0", "above_valence_band_eV": 2.72, "below_conduction_band_eV": 0.92}]}}}, "formation_energy_from_the_elements_in_mid_gap": {"about": "The guest comes from its element at 0 K, and any atom that it replaces returns to its own, so no compound limits their chemical potentials. The Fermi level is in the middle of HSE06's gap, and each method has its own lowest charge there. The elements have r²SCAN's structures and magnetic orders in each method, but for weak moments and moves worth under 0.05 eV, and any change that r²SCAN found in a larger supercell is added in each. Unless it's noted otherwise, the r²SCAN and rev-vdW-DF2 values are VASP's, shifted by our DFT code's difference from it on single points in r²SCAN. The HSE06 value comes from the same code and supercells as its levels, with no dispersion forces. The rev-vdW-DF2 value comes from single points in VASP on r²SCAN's structures and spins, at each charge within 0.5 eV of the lowest in r²SCAN. HSE06's and rev-vdW-DF2's formation energies haven't been checked against measurements.", "r²SCAN": {"program": "VASP, shifted towards our DFT code", "charge": 2, "energy_eV": 3.04}, "HSE06": {"program": "our DFT code", "charge": 2, "energy_eV": 2.86, "by_charge_with_fermi_level_at_valence_band_top_eV": {"+2": -0.36, "0": 4.22}}, "rev-vdW-DF2": {"program": "VASP, shifted towards our DFT code", "charge": 2, "energy_eV": 2.94}, "agreement": {"on_the_sign": "they agree", "spread_eV": 0.18, "spread_as_percent_of_the_mean_size": 6}}, "explaining_quantities": {"about": "These are for the first supercell, and the charges that came out stable, except those whose energy is only an estimate. Each functional relaxes from the last one's structure, and stops once it's predicted to gain under 8 meV more (16 in r²SCAN, after its first step), so distances may be a few hundredths of an Å off its own minimum, or still the last one's. One k-point can split bonds that should be equal, by as much as 6% for a soft centre in a narrow gap, and so a splitting of that size doesn't show a real distortion. A guest's move off its site may be false too. Orbitals are Kohn–Sham ones at the supercell's one k-point, which misses the band edges, and count from that functional's own valence-band top with no correction for the cell's charge, so they aren't transition levels. The nearest atoms needn't all be bonded.", "host_band_edges_on_r²SCAN's_structure_with_the_mean_potentials_aligned": {"r²SCAN": {"valence_band_top_eV": 0.0, "conduction_band_bottom_eV": 2.33}, "HSE06": {"valence_band_top_eV": -0.56, "conduction_band_bottom_eV": 2.65}}, "host_static_permittivity_in_r²SCAN_principal_values": [9.6, 9.6, 10.6], "r²SCAN": {"moments_and_shares": "within VASP's atomic spheres", "nearest_atoms_of_the_replaced_atom_Å": {"Ga": [1.95, 1.95, 1.95, 1.95]}, "by_charge": {"+2": {"nearest_atoms_Å": {"Ga": [2.06, 2.13, 2.18, 2.25]}, "guest_off_its_site_Å": 0.07, "largest_move_of_a_host_atom_Å": 0.25, "the_cell's_moment_μB": 0, "highest_filled_orbital": {"eV": -0.26, "percent_on_the_guest": 0}, "lowest_empty_orbital": {"eV": 2.88, "percent_on_the_guest": 1}}, "0": {"nearest_atoms_Å": {"Ga": [1.63, 1.71], "N": [2.53, 2.54]}, "guest_off_its_site_Å": 1.2, "largest_move_of_a_host_atom_Å": 0.26, "the_cell's_moment_μB": 0, "highest_filled_orbital": {"eV": 0.96, "percent_on_the_guest": 7}, "lowest_empty_orbital": {"eV": 3.35, "percent_on_the_guest": 1}}}}, "HSE06": {"moments_and_shares": "Hirshfeld's and Voronoi's, in our DFT code", "nearest_atoms_of_the_replaced_atom_Å": {"Ga": [1.95, 1.95, 1.95, 1.95]}, "by_charge": {"+2": {"nearest_atoms_Å": {"Ga": [2.05, 2.13, 2.17, 2.3]}, "guest_off_its_site_Å": 0.08, "largest_move_of_a_host_atom_Å": 0.28, "the_cell's_moment_μB": 0, "highest_filled_orbital": {"eV": -0.3, "percent_on_the_guest": 0}, "lowest_empty_orbital": {"eV": 3.79, "percent_on_the_guest": 13}}, "0": {"nearest_atoms_Å": {"Ga": [1.64, 1.71], "N": [2.54, 2.55]}, "guest_off_its_site_Å": 1.19, "largest_move_of_a_host_atom_Å": 0.25, "the_cell's_moment_μB": 0, "highest_filled_orbital": {"eV": 1.23, "percent_on_the_guest": 13}, "lowest_empty_orbital": {"eV": 4.18, "percent_on_the_guest": 10}}}}, "DD-RSH-CAM": {"moments_and_shares": "Hirshfeld's and Voronoi's, in our DFT code", "nearest_atoms_of_the_replaced_atom_Å": {"Ga": [1.95, 1.95, 1.95, 1.95]}, "by_charge": {"+2": {"nearest_atoms_Å": {"Ga": [2.07, 2.14, 2.18, 2.3]}, "guest_off_its_site_Å": 0.07, "largest_move_of_a_host_atom_Å": 0.29, "the_cell's_moment_μB": 0, "highest_filled_orbital": {"eV": -0.32, "percent_on_the_guest": 0}, "lowest_empty_orbital": {"eV": 4.36, "percent_on_the_guest": 12}}, "0": {"nearest_atoms_Å": {"Ga": [1.65, 1.72], "N": [2.53, 2.55]}, "guest_off_its_site_Å": 1.19, "largest_move_of_a_host_atom_Å": 0.23, "the_cell's_moment_μB": 0, "highest_filled_orbital": {"eV": 1.47, "percent_on_the_guest": 13}, "lowest_empty_orbital": {"eV": 4.81, "percent_on_the_guest": 7}}}}}, "structure": {"host": {"relaxed_in": "r²SCAN", "relaxed_by": "our DFT code", "cell": {"a": 3.184, "c": 5.184}, "sites": [["Ga", "2b", "1/3", "2/3", 0], ["N", "2b", "1/3", "2/3", 0.3768]], "starting_structure": "a calculated one from the Materials Project"}, "defect_in_r²SCAN": {"supercell_vectors_Å": [[9.552, 0.0, 0.0], [4.776, 8.272, 0.0], [0.0, 0.0, 10.369]], "the_16_nearest_atoms_from_the_guest_by_charge_Å": {"+2": [["Ga", -1.71, -0.95, 0.65], ["Ga", 1.78, -0.97, 0.66], ["Ga", 0.02, 2.08, 0.66], ["Ga", 0.02, 0.05, -2.25], ["N", -1.56, -0.87, 2.54], ["N", -1.56, -2.71, -0.06], ["N", 1.61, -0.87, 2.54], ["N", -3.15, 0.06, -0.06], ["N", 1.61, -2.72, -0.06], ["N", 0.03, 1.88, 2.54], ["Ga", 0.03, 0.05, 3.19], ["N", -1.58, -0.88, -2.64], ["N", 3.2, 0.06, -0.06], ["N", -1.58, 2.8, -0.06], ["N", 1.62, -0.88, -2.63], ["N", 1.62, 2.79, -0.06]], "0": [["Ga", 0.7, 1.46, 0.06], ["Ga", -0.91, -1.45, 0.01], ["N", 0.81, 1.36, 1.98], ["N", -0.84, 2.28, -0.71], ["N", -0.81, -1.47, 1.93], ["N", -2.43, -0.53, -0.72], ["Ga", 0.79, -0.52, 2.51], ["Ga", 2.28, -1.43, -0.29], ["Ga", -2.4, 1.31, -0.07], ["Ga", 0.95, -0.67, -2.53], ["N", 2.34, -1.42, 1.76], ["N", 2.34, 2.19, -0.68], ["N", -2.38, 1.31, 1.89], ["N", -0.79, -3.27, -0.69], ["Ga", -0.81, 2.25, 2.57], ["Ga", -0.77, 2.19, -2.66]]}}}, "notes": {"on all the methods": ["Charges from +2 to −2 were calculated, in a supercell of 72 atoms whose images lie 9.6 Å apart. There, at one mean-value k-point, away from Γ, VASP relaxed 65 defect structures with PBEsol, and then, with r²SCAN, the best at each charge that the defect held. A relaxation stops, often at its first step in the second functional, once it is predicted to gain under 4 meV more in the first or 8 meV in the second (16 after its first step), and that gain is counted. One that runs out of steps may have up to 50 meV left. The size correction (after Kumagai and Oba) uses a static permittivity of 9.6 to 10.6 by axis. Of the structures in PBEsol, 32 began from random distortions, at charges of +2, +1, 0 and −1. Where PBEsol left other forms near the best there, the lowest few were relaxed in r²SCAN too. Last, eight in PBEsol began from the best structure of a nearby charge. That stage, with its finds carried to nearby charges, lowered the first supercell's own state by 0.10 eV at 0. Since the first supercell's size can decide between close structures, one more of them, at a charge of 0, was relaxed in r²SCAN in a larger one too. No clearly lower state came of that.", "Only the nearest neighbours are listed, so longer bonds may be left out.", "Every value leaves out spin–orbit coupling, which in r²SCAN hardly changes the host's gap.", "The host was relaxed with its symmetry kept. On a coarser k-mesh that both codes took, VASP's gap with the supercell's PAW files differs from our DFT code's in HSE06 by −0.009 eV (−0.3%), and in DD-RSH-CAM by −0.003 eV (−0.1%).", "DD-RSH-CAM's share of exact exchange comes from the electronic permittivity in r²SCAN, and wasn't made self-consistent. Fitted to the screening in the random-phase approximation on r²SCAN's bands, its inverse range is 1.44 Å⁻¹.", "The search can still miss a lower structure. In 91 settled defects of a random sample, twelve further random starting structures at each charge that they held lowered the least energy at some Fermi level by over 0.1 eV in 11, in r²SCAN's first supercell. The median of those falls was 0.4 eV (17% of the gap), and the largest 1.9 eV. Counting unstable charges too, 27 of 424 states fell by over 0.1 eV. This record's values include no such further random structures.", "At a charge of 0, the stage with random starts replaced the search's earlier state, for a gain of under 0.5 eV. That earlier state may not have gone on to any larger supercell or hybrid, where it could be the lower. ", "To scale any error here, 0.1 eV is 3.1% of this crystal's gap in HSE06. The tests and other runs of ours that the methods' notes cite mostly used earlier builds of the programs."], "on r²SCAN": ["Aligned by the mean electrostatic potential, HSE06's valence-band top lies 0.56 eV below r²SCAN's, and its conduction-band bottom 0.32 eV above r²SCAN's, whose gap is 2.33 eV with the supercell's settings. Unless it is said below, a deep level stays put while those edges move, so its depth changes by that edge's shift.", "With r²SCAN, VASP also relaxed the states that are stable or nearly so in a larger supercell, of 140 atoms whose images lie 12.2 Å apart, and corrected them likewise. That changed their energies by +0.05 eV at +2, +0.09 eV at +1 and +0.10 eV at 0. The results include those changes, while the structures and the relaxation that follows a capture are the first cell's. Any other charge takes the change of the nearest one that was repeated. Counting from the valence-band top, the first cell alone gave (+2/0) at 2.15 eV.", "The level (+2/0) takes more than one electron at once (negative U), and there the charge +1 lies 0.18 eV higher. No negative state was found to be stable in the gap (though the crossing (0/−1) lies only 0.44 eV inside the conduction band).", "At a charge of +2, it has 4 Ga at 2.06 to 2.25 Å, where N had 4 Ga at 1.95 Å. At a charge of 0, it has 2 Ga at 1.63 to 1.71 Å, where N had 4 Ga at 1.95 Å (of which 2 Ga are now 2.71 to 2.78 Å away), and lies 1.2 Å off the site.", "At a charge of 0 the defect can capture a hole from the valence-band top, which frees 2.00 eV. The atoms then rearrange, by 4.7 amu^½ Å in mass-weighted distance, and give 0.92 eV to phonons, so the emission peaks at 1.08 eV. Of that relaxation, 0.16 eV is the correction for the cell's size, mostly for the ions' polarisation beyond it. The motion and its forces are only those within the cell. An atom moves by 1.5 Å or more, even to the nearest copy of the final structure. Any error in HSE06's gap passes into these energies. This capture is at the level (+1/0), 2.00 eV above the valence-band top and 1.21 eV below the conduction-band bottom. That isn't among the levels above, since the state at a charge of +1 misses being stable by 0.18 eV where it comes nearest. In that state, with one unpaired electron and 40% of the atoms' spin on two Ga, it has 2 Ga at 1.78 to 1.81 Å, where N had 4 Ga at 1.95 Å (of which 2 Ga are now 2.34 to 2.61 Å away), and lies 0.7 Å off the site. One pair of parabolas doesn't describe so long a move, so the phonons' energy, the Huang–Rhys factor and the barrier can't be trusted. In our tests of an earlier version of this method in GaN, emission peaks were 0.15 to 0.9 eV too low, or 4 to 26% of its gap.", "With the Fermi level at the valence-band top, the formation energy is 11.13 eV at a charge of −2. By these runs that charge is never stable, and in a larger cell the defect may not keep it.", "H₂ and N₂ are taken as no richer than at 1000 K and 1 bar, and all else is at 0 K. With the Fermi level less than 0.38 eV above the valence-band top its energy is below zero, so it would form until it had pushed the Fermi level back.", "HSE06 often makes so wide a gap too narrow, by a few tenths of an eV or, in the widest, by over 2 eV, so levels may lie further from one edge or both than is given, and one just inside the true gap may be missed. The edges' error also passes into the formation energies of charged states, and of those with a shallow or localised carrier.", "The chemical potentials rest on energies at 0 K in r²SCAN, by our DFT code, of the elements, the host and any competing phases, each relaxed within its symmetry and searched for lower magnetic states in small cells. Those phases were picked from lists of known and predicted crystals by earlier calculations and learned potentials' estimates, so one may have been missed. Unmeasured cells that seem to be only the host with a little of the guest weren't counted."], "on HSE06": ["Our DFT code then relaxed the perfect cell and five of the defect's structures in HSE06, on the same lattice. The perfect cell's atoms hardly moved. The valence-band top and the gap of 3.21 eV are HSE06's by our DFT code for the crystal's own cell, whose atoms were relaxed likewise, but on a k-mesh and with its symmetry kept. That hardly changed the gap.", "At each structure's end our DFT code searched for a lower electronic state, with the net spin free. The atoms were held in that search, so it can miss a state that is lower only once they have moved. For the states that count it found none more than 0.03 eV lower.", "With r²SCAN, VASP also relaxed the states that are stable or nearly so in a larger supercell, of 140 atoms whose images lie 12.2 Å apart, and corrected them likewise. That changed their energies by +0.05 eV at +2, +0.09 eV at +1 and +0.10 eV at 0. HSE06 wasn't run in that cell, and its energies at those charges are given the same changes. Any other charge takes the change of the nearest one that was repeated.", "As the Fermi level rises through the gap, the defect's charge goes from +2 to 0. (+2/0) lies 2.29 eV above the valence-band top and 0.93 eV below the conduction-band bottom. It takes more than one electron at once (negative U), and there the charge +1 lies 0.23 eV higher. No negative state was found to be stable in the gap.", "Counting from the valence-band top, the study from r²SCAN's energies, in the same gap, has (+2/0) at 2.18 eV.", "At a charge of +2, it has 4 Ga at 2.05 to 2.30 Å, where N had 4 Ga at 1.95 Å. At a charge of 0, it has 2 Ga at 1.64 to 1.71 Å, where N had 4 Ga at 1.95 Å (of which 2 Ga are now 2.69 to 2.77 Å away), and lies 1.2 Å off the site.", "The defect's own relaxation in HSE06 gained 0.01 eV at +2, 0.01 eV at +1, 0.00 eV at 0, 0.02 eV at −1 and 0.01 eV at −2.", "The following capture's numbers are only for information, and aren't settled, since one of its two states isn't counted as stable. At a charge of 0 the defect can capture a hole from the valence-band top, which frees 2.06 eV. Of that relaxation, 0.17 eV is the correction for the cell's size, mostly for the ions' polarisation beyond it. The motion and its forces are only those within the cell. An atom moves by 1.5 Å or more, even to the nearest copy of the final structure. By the forces that set off that motion, the phonons' mean energy is 63 meV, and so the Huang–Rhys factor is 17. That makes the band 0.60 eV wide at half its height in the cold, and 0.66 eV at 300 K. The two states' parabolas cross 0.25 eV up, which is the classical barrier to capture without light. Any error in HSE06's gap passes into these energies. This capture is at the level (+1/0), 2.06 eV above the valence-band top and 1.15 eV below the conduction-band bottom. That isn't among the levels above, since the state at a charge of +1 misses being stable by 0.23 eV where it comes nearest. In that state, with one unpaired electron and 42% of the atoms' spin on two Ga, it has 2 Ga at 1.78 to 1.81 Å, where N had 4 Ga at 1.95 Å (of which 2 Ga are now 2.37 to 2.59 Å away), and lies 0.7 Å off the site.", "HSE06 often makes so wide a gap too narrow, by a few tenths of an eV or, in the widest, by over 2 eV, so levels may lie further from one edge or both than is given, and one just inside the true gap may be missed."], "on DD-RSH-CAM": ["Our DFT code then relaxed the perfect cell and six of the defect's structures in DD-RSH-CAM, on the same lattice. The perfect cell's atoms hardly moved. The valence-band top and the gap of 3.63 eV are DD-RSH-CAM's by our DFT code for the crystal's own cell, whose atoms were relaxed likewise, but on a k-mesh and with its symmetry kept. That hardly changed the gap. DD-RSH-CAM's share of exact exchange falls from 100% at short range to 18% at long range, which is the inverse of the crystal's electronic permittivity, and is half way between at 0.3 Å.", "At each structure's end our DFT code searched for a lower electronic state, with the net spin free. The atoms were held in that search, so it can miss a state that is lower only once they have moved. For the states that count it found none more than 0.03 eV lower.", "With r²SCAN, VASP also relaxed the states that are stable or nearly so in a larger supercell, of 140 atoms whose images lie 12.2 Å apart, and corrected them likewise. That changed their energies by +0.05 eV at +2, +0.09 eV at +1 and +0.10 eV at 0. DD-RSH-CAM wasn't run in that cell, and its energies at those charges are given the same changes. Any other charge takes the change of the nearest one that was repeated.", "As the Fermi level rises through the gap, the defect's charge goes from +2 to 0. (+2/0) lies 2.72 eV above the valence-band top and 0.92 eV below the conduction-band bottom. It takes more than one electron at once (negative U), and there the charge +1 lies 0.21 eV higher. No negative state was found to be stable in the gap (though the crossing (0/−1) lies only 0.48 eV inside the conduction band).", "Counting from the valence-band top, the study from r²SCAN's energies, in HSE06's gap of 3.2 eV, has (+2/0) at 2.18 eV.", "At a charge of +2, it has 4 Ga at 2.07 to 2.30 Å, where N had 4 Ga at 1.95 Å. At a charge of 0, it has 2 Ga at 1.65 to 1.72 Å, where N had 4 Ga at 1.95 Å (of which 2 Ga are now 2.71 to 2.80 Å away), and lies 1.2 Å off the site.", "The defect's own relaxation in DD-RSH-CAM gained 0.02 eV at +2, 0.01 eV at +1, 0.01 eV at 0, 0.02 eV at −1 and 0.02 eV at −2.", "The following capture's numbers are only for information, and aren't settled, since one of its two states isn't counted as stable. At a charge of 0 the defect can capture a hole from the valence-band top, which frees 2.51 eV. Of that relaxation, 0.17 eV is the correction for the cell's size, mostly for the ions' polarisation beyond it. The motion and its forces are only those within the cell. An atom moves by 1.5 Å or more, even to the nearest copy of the final structure. By the forces that set off that motion, the phonons' mean energy is 65 meV, and so the Huang–Rhys factor is 16. That makes the band 0.61 eV wide at half its height in the cold, and 0.66 eV at 300 K. The two states' parabolas cross 0.53 eV up, which is the classical barrier to capture without light. Any error in DD-RSH-CAM's gap passes into these energies. This capture is at the level (+1/0), 2.51 eV above the valence-band top and 1.13 eV below the conduction-band bottom. That isn't among the levels above, since the state at a charge of +1 misses being stable by 0.21 eV where it comes nearest. In that state, with one unpaired electron and 42% of the atoms' spin on two Ga, it has 2 Ga at 1.79 to 1.82 Å, where N had 4 Ga at 1.95 Å (of which 2 Ga are now 2.38 to 2.60 Å away), and lies 0.7 Å off the site."]}, "run_times": ["HSE06 single point, with a search for lower states, in our DFT code (72 atoms): 217 s on 8 vCPUs (AMD EPYC).", "HSE06 relaxation, with a search for lower states, in our DFT code (72 atoms): 87 s on 8 vCPUs (AMD EPYC).", "HSE06 band edges of the host in our DFT code (4 atoms): 6 s on 16 vCPUs (AMD EPYC).", "HSE06 relaxation of the host's own cell in our DFT code (4 atoms): 14 s on 8 vCPUs (Intel Xeon).", "HSE06 band edges of the host in our DFT code (4 atoms): 13 s on 8 vCPUs (AMD EPYC).", "HSE06 relaxation, with a search for lower states, in our DFT code, 5 runs (72 atoms): 13 to 25 s each on one H200.", "DD-RSH-CAM single point, with a search for lower states, in our DFT code (72 atoms): 358 s on 8 vCPUs (AMD EPYC).", "DD-RSH-CAM relaxation, with a search for lower states, in our DFT code (72 atoms): 154 s on 8 vCPUs (AMD EPYC).", "DD-RSH-CAM band edges of the host in our DFT code (4 atoms): 7 s on 16 vCPUs (AMD EPYC).", "DD-RSH-CAM relaxation of the host's own cell in our DFT code (4 atoms): 15 s on 8 vCPUs (AMD EPYC).", "DD-RSH-CAM band edges of the host in our DFT code (4 atoms): 21 s on 8 vCPUs (Intel Xeon).", "DD-RSH-CAM relaxation, with a search for lower states, in our DFT code, 6 runs (72 atoms): 24 to 58 s each on one H200.", "HSE06 single point, with a search for lower states, in our DFT code (72 atoms): 13 s on one H200.", "DD-RSH-CAM single point, with a search for lower states, in our DFT code (72 atoms): 23 s on one H200.", "HSE06 single point of a reference in our DFT code, 2 runs (2 atoms): 5 to 8 s each on 8 vCPUs (AMD EPYC).", "r²SCAN single point, with a search for lower states, in our DFT code, 3 runs (72 atoms): 44 to 77 s each on 8 vCPUs (AMD EPYC, Intel Xeon).", "r²SCAN single point of a reference in our DFT code, 2 runs (2 atoms): 3 to 4 s each on 8 vCPUs (AMD EPYC).", "G₀W₀ of the host in our DFT code (4 atoms): 4 s on 32 vCPUs (AMD EPYC).", "G₀W₀ of a doped supercell in our DFT code, 2 runs (72 atoms): 54 to 56 s each on 16 vCPUs (AMD EPYC)."]}